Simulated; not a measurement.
{"formula": "C16H13N3", "space_group": "P-1", "property": "electric field gradients and quadrupole couplings", "method": {"name": "r²SCAN+rVV10", "program": "dft", "known_error": "In our tests on 74 crystals, 83 quadrupole couplings of various elements lay typically 10% from the measured ones, and within 25% four times in five, though small ones can be far off."}, "notes": ["The gradients are for atoms at rest. Vzz is the tensor's principal value of largest size. A coupling is the size of eQVzz/h, for the isotope's tabulated quadrupole moment Q (Stone, IAEA, INDC(NDS)-0833, 2021). A site's number counts its element's sites in the structure's order.", "Our tests had no ²H, and no ¹⁴N in a molecule. Where water or a CH₃, NH₃ or NH₄ group turns, a measured coupling is an average, and can be far smaller.", "The remaining notes are on the crystal's structure and ground state.", "In a crystal of molecules, the gap in r²SCAN+rVV10 was typically 35 to 45% narrower than by G₀W₀ in our tests."], "caution": "Some of these results are doubtful; see the notes after them.", "structure": {"cell": {"a": 7.391, "b": 8.18, "c": 10.537, "alpha": 91.5, "beta": 72.72, "gamma": 73.56}, "sites": [["C", "2i", 0.0226, 0.0814, 0.2192], ["C", "2i", 0.0347, 0.9397, 0.3076], ["C", "2i", 0.1138, 0.7577, 0.728], ["C", "2i", 0.1, 0.7597, 0.2329], ["C", "2i", 0.1404, 0.6174, 0.8031], ["C", "2i", 0.1583, 0.0384, 0.0879], ["C", "2i", 0.2389, 0.7255, 0.5931], ["C", "2i", 0.2256, 0.3277, 0.4347], ["C", "2i", 0.2859, 0.8716, 0.0374], ["C", "2i", 0.2925, 0.7234, 0.116], ["C", "2i", 0.3328, 0.0496, 0.8767], ["C", "2i", 0.3806, 0.2023, 0.322], ["C", "2i", 0.3968, 0.8769, 0.904], ["C", "2i", 0.41, 0.0977, 0.7507], ["C", "2i", 0.4496, 0.0295, 0.3456], ["C", "2i", 0.4577, 0.2487, 0.197], ["H", "2i", -0.0177, 0.7442, 0.1957], ["H", "2i", 0.1093, 0.0369, 0.6153], ["H", "2i", 0.0932, 0.2859, 0.4716], ["H", "2i", 0.1188, 0.6668, 0.3039], ["H", "2i", 0.1412, 0.9475, 0.3594], ["H", "2i", 0.1276, 0.2733, 0.9959], ["H", "2i", 0.1811, 0.4551, 0.4043], ["H", "2i", 0.2817, 0.3389, 0.5187], ["H", "2i", 0.3153, 0.6077, 0.0511], ["H", "2i", 0.3647, 0.2288, 0.7291], ["H", "2i", 0.388, -0.0051, 0.4442], ["H", "2i", 0.4206, 0.6987, 0.1532], ["H", "2i", 0.4083, 0.3808, 0.1772], ["N", "2i", 0.1628, 0.5033, 0.866], ["N", "2i", 0.1904, 0.145, 0.9887], ["N", "2i", 0.338, 0.6974, 0.4817]], "relaxed_in": "r²SCAN+rVV10", "starting_structure": "a measured one from the Crystallography Open Database"}, "values": {"sites": {"C1": {"Vzz_1e21_V_per_m2": 3.87, "asymmetry": 0.13}, "C2": {"Vzz_1e21_V_per_m2": 1.18, "asymmetry": 0.38}, "C3": {"Vzz_1e21_V_per_m2": 1.96, "asymmetry": 0.95}, "C4": {"Vzz_1e21_V_per_m2": -0.93, "asymmetry": 1.0}, "C5": {"Vzz_1e21_V_per_m2": -3.5, "asymmetry": 0.07}, "C6": {"Vzz_1e21_V_per_m2": -2.07, "asymmetry": 0.61}, "C7": {"Vzz_1e21_V_per_m2": -3.29, "asymmetry": 0.02}, "C8": {"Vzz_1e21_V_per_m2": 0.64, "asymmetry": 0.45}, "C9": {"Vzz_1e21_V_per_m2": 2.61, "asymmetry": 0.07}, "C10": {"Vzz_1e21_V_per_m2": 0.69, "asymmetry": 0.8}, "C11": {"Vzz_1e21_V_per_m2": -2.81, "asymmetry": 0.35}, "C12": {"Vzz_1e21_V_per_m2": 2.63, "asymmetry": 0.27}, "C13": {"Vzz_1e21_V_per_m2": 1.9, "asymmetry": 0.27}, "C14": {"Vzz_1e21_V_per_m2": 2.38, "asymmetry": 0.37}, "C15": {"Vzz_1e21_V_per_m2": 2.94, "asymmetry": 0.13}, "C16": {"Vzz_1e21_V_per_m2": 2.39, "asymmetry": 0.25}, "H1": {"Vzz_1e21_V_per_m2": 2.78, "asymmetry": 0.03, "isotope": "2H", "quadrupole_coupling_size_MHz": 0.192, "highest_NQR_line_MHz": 0.146}, "H2": {"Vzz_1e21_V_per_m2": 2.75, "asymmetry": 0.06, "isotope": "2H", "quadrupole_coupling_size_MHz": 0.19, "highest_NQR_line_MHz": 0.146}, "H3": {"Vzz_1e21_V_per_m2": 2.79, "asymmetry": 0.03, "isotope": "2H", "quadrupole_coupling_size_MHz": 0.193, "highest_NQR_line_MHz": 0.146}, "H4": {"Vzz_1e21_V_per_m2": 2.81, "asymmetry": 0.04, "isotope": "2H", "quadrupole_coupling_size_MHz": 0.194, "highest_NQR_line_MHz": 0.148}, "H5": {"Vzz_1e21_V_per_m2": 2.67, "asymmetry": 0.02, "isotope": "2H", "quadrupole_coupling_size_MHz": 0.184, "highest_NQR_line_MHz": 0.139}, "H6": {"Vzz_1e21_V_per_m2": 3.49, "asymmetry": 0.16, "isotope": "2H", "quadrupole_coupling_size_MHz": 0.242, "highest_NQR_line_MHz": 0.191}, "H7": {"Vzz_1e21_V_per_m2": 2.88, "asymmetry": 0.04, "isotope": "2H", "quadrupole_coupling_size_MHz": 0.199, "highest_NQR_line_MHz": 0.151}, "H8": {"Vzz_1e21_V_per_m2": 2.75, "asymmetry": 0.03, "isotope": "2H", "quadrupole_coupling_size_MHz": 0.19, "highest_NQR_line_MHz": 0.144}, "H9": {"Vzz_1e21_V_per_m2": 2.7, "asymmetry": 0.03, "isotope": "2H", "quadrupole_coupling_size_MHz": 0.187, "highest_NQR_line_MHz": 0.141}, "H10": {"Vzz_1e21_V_per_m2": 2.87, "asymmetry": 0.05, "isotope": "2H", "quadrupole_coupling_size_MHz": 0.199, "highest_NQR_line_MHz": 0.151}, "H11": {"Vzz_1e21_V_per_m2": 2.87, "asymmetry": 0.05, "isotope": "2H", "quadrupole_coupling_size_MHz": 0.198, "highest_NQR_line_MHz": 0.151}, "H12": {"Vzz_1e21_V_per_m2": 2.66, "asymmetry": 0.02, "isotope": "2H", "quadrupole_coupling_size_MHz": 0.184, "highest_NQR_line_MHz": 0.139}, "H13": {"Vzz_1e21_V_per_m2": 2.9, "asymmetry": 0.07, "isotope": "2H", "quadrupole_coupling_size_MHz": 0.2, "highest_NQR_line_MHz": 0.154}, "N1": {"Vzz_1e21_V_per_m2": -7.36, "asymmetry": 0.43, "Vzz_axis": "towards a neighbouring C", "isotope": "14N", "quadrupole_coupling_size_MHz": 3.64, "highest_NQR_line_MHz": 3.12}, "N2": {"Vzz_1e21_V_per_m2": -7.17, "asymmetry": 0.23, "Vzz_axis": "at 90° to the line to its nearest atom, an H", "isotope": "14N", "quadrupole_coupling_size_MHz": 3.54, "highest_NQR_line_MHz": 2.86}, "N3": {"Vzz_1e21_V_per_m2": -7.7, "asymmetry": 0.4, "Vzz_axis": "towards a neighbouring C", "isotope": "14N", "quadrupole_coupling_size_MHz": 3.81, "highest_NQR_line_MHz": 3.23}}}, "ground_state": {"method": "r²SCAN+rVV10", "program": "dft", "energy_above_hull_meV_per_atom": 202, "magnetic_order": "none"}, "notes_on_the_results": {"notes": ["By Löwdin's projections, N1's p orbital along the axis of Vzz holds 1.48 electrons, and the two across it 1.13 each on average; N2's p orbital along the axis of Vzz holds 1.58 electrons, and the two across it 1.24 each on average; N3's p orbital along the axis of Vzz holds 1.49 electrons, and the two across it 1.11 each on average. These counts move charge from anions to cations, so they compare only between sites with like neighbours, and to about 0.03 electron. In our tests such counts followed large changes of a gradient, but not always those of about 10%.", "Where the asymmetry is near 1, Vzz's sign and axis say little.", "The remaining notes are on the crystal's structure and ground state.", "Its volume ends 8% smaller than in the measured structure from which it began. The calculation leaves out thermal and zero-point expansion."]}, "run_times": {"this_property": ["r²SCAN+rVV10 single point with electric field gradients (64 atoms, 75 k-points): 18 s on 16 vCPUs (AMD EPYC).", "r²SCAN+rVV10 single point (64 atoms, 75 k-points): 35 s on 16 vCPUs (AMD EPYC).", "Together these used 14 vCPU-minutes."]}}